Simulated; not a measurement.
{"formula": "Rb2NaLiTe2", "space_group": "Ibam", "property": "orbital make-up of the electronic states", "method": {"name": "r²SCAN+rVV10, with Löwdin's projections of the states", "program": "our DFT code", "known_error": "In our tests on 61 crystals, our DFT code and VASP agreed within 0.05 eV on a centre and 1 point on a share nine times in ten, but another choice of orbitals often changes a share by 10 to 60% of itself, and typically moves a centre by 0.1 eV, or by 0.3 for an early metal's d and 0.7 for a metal's p."}, "notes": ["Our DFT code projects the states on free atoms' orbitals, made orthogonal by Löwdin's method, and our own script averages over energy, so counts and shares are approximate.", "A shell's centre is the mean energy of the middle 80% of its filled states, over all its element's atoms, and its marks are the means around their 10% and 90% points. Its count includes its share of the bonds, so a formally empty shell has one too.", "Energies are from the valence-band top, and states are counted down to −17 eV. A shell may have gaps between its marks, so its centre is a mean and needn't be a level. Weight in a distant band can pull a mark far out, and the centre too.", "The shares of the highest filled and the lowest empty state are means over any states that are degenerate with them. Those within 0.3 eV can differ, since a flatter band nearby can outweigh that state.", "These states are calculated without spin–orbit coupling, which would split Rb 4p and Te 5p.", "The remaining notes are on the crystal's structure and ground state.", "The gap in r²SCAN+rVV10 is typically 20 to 30% too narrow, by our tests.", "With spin–orbit coupling a gap in r²SCAN+rVV10 is usually too narrow, so it needn't be nearer the real one than the gap without."], "caution": "Some of these results are doubtful; see the notes after them.", "structure": {"cell": {"a": 7.17, "b": 16.059, "c": 7.134}, "sites": [["Rb", "8j", 0.2463, 0.1697, 0], ["Na", "4a", 0, 0, 0.25], ["Li", "4b", 0.5, 0, 0.25], ["Te", "8j", 0.2314, 0.3997, 0]], "relaxed_in": "r²SCAN+rVV10", "starting_structure": "a calculated one from the Alexandria database"}, "values": {"filled_shells": {"Rb 4p": {"electrons_per_atom": 6.0, "centre_eV": -11.02, "lower_mark_eV": -11.2, "upper_mark_eV": -10.9}, "Te 5s": {"electrons_per_atom": 1.8, "centre_eV": -9.21, "lower_mark_eV": -9.6, "upper_mark_eV": -9.1}, "Te 5p": {"electrons_per_atom": 5.3, "centre_eV": -0.82, "lower_mark_eV": -1.6, "upper_mark_eV": -0.2}}, "shares_within_0.3_eV_of_the_valence_band_top_percent": {"Te 5p": 97, "the rest": 3}, "shares_within_0.3_eV_of_the_conduction_band_bottom_percent": {"Te 5s": 25, "Te 5p": 5, "the rest": 70}, "shares_of_the_highest_filled_state_percent": {"Te 5p": 98, "the rest": 2}, "shares_of_the_lowest_empty_state_percent": {"Te 5s": 27, "Te 5p": 1, "the rest": 72}}, "ground_state": {"method": "r²SCAN+rVV10", "program": "our DFT code", "energy_above_hull_meV_per_atom": 8, "magnetic_order": "none"}, "notes_on_the_results": {"notes": ["The highest energy at which Rb 4p holds most of the states is −10.88 eV, and the next band begins 1.30 eV above that.", "The rest of the states lies in shells that aren't named, such as most elements' outer s, or in no orbital, as between the atoms. At the conduction-band bottom it is so large that the named shells are a poor description. Most metals' empty p shells aren't projected on, so their neighbours' counts and shares take in part of that weight."]}, "run_times": {"this_property": ["Our DFT code, r²SCAN+rVV10 single point with density of states (12 atoms, 4×4×4 k-mesh, 9×9×9 k-mesh for the density of states): 41 s on 16 vCPUs (Intel Xeon)."]}}